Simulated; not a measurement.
{"formula": "Ca2(AsO4)Cl", "space_group": "Pbcm", "property": "band gap", "method": {"name": "HSE06, without phonons or spin–orbit coupling, but for the values that name the coupling", "program": "dft"}, "notes": ["Coordinates of k are in the reciprocal axes of the conventional cell."], "structure": {"cell": {"a": 6.304, "b": 7.102, "c": 11.028}, "sites": [["Ca", "4c", 0.1238, 0.25, 0], ["Ca", "4d", 0.3606, 0.5241, 0.25], ["As", "4c", 0.6275, 0.25, 0], ["O", "8e", 0.2101, 0.5667, 0.0281], ["O", "8e", 0.4676, 0.2361, 0.6231], ["Cl", "4d", 0.009, 0.8036, 0.25]], "relaxed_in": "r²SCAN", "starting_structure": "a measured one from the Crystallography Open Database"}, "values": {"band_gap_eV": 5.78, "gap_type": "direct", "valence_top_at": "Γ", "conduction_bottom_at": "Γ", "least_direct_gap_eV": 5.78, "band_gap_with_spin_orbit_eV": 5.78}, "ground_state": {"method": "r²SCAN", "program": "dft", "energy_above_hull_meV_per_atom": 0, "band_gap_eV": 4.86, "magnetic_order": "none"}, "notes_on_the_results": {"notes": ["The valence bands are as high at the zone-boundary point k = (0.5, 0, 0), to within 0.01 eV.", "Spin–orbit coupling doesn't change the gap in r²SCAN on this structure, and so is taken not to change HSE06's."], "on_the_method": {"known_error": "In our tests on crystals other than halides to which it gave 4 to 6 eV, HSE06 missed 14 measured band gaps by 0.4 eV on average, nearly always too narrow, and 28 edges of absorption by as much, either way."}}, "run_times": {"this_property": ["HSE06 single point with band energies (32 atoms, 18 k-points, bands at 2 k-points): 52 s on 16 vCPUs (AMD EPYC).", "r²SCAN+SOC single point with band energies (32 atoms, 24 k-points, with a search for the band edges over many further k-points): 39 s on 16 vCPUs (AMD EPYC).", "Together these used 24 vCPU-minutes.", "Of these, the runs added for a study of the band edges with spin–orbit coupling (methods run: r²SCAN+SOC) used 10 vCPU-minutes.", "A calculation may also rest on runs that weren't added for it."]}}